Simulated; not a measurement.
{"formula": "Na2Li3TlI6", "space_group": "C2/m", "property": "relaxed structure and formation energy", "method": {"name": "r²SCAN+rVV10", "program": "our DFT code"}, "notes": ["A learned potential took the relaxation's first steps, and DFT finished it. No distortion of lower symmetry was looked for, except any that an order of spins or orbitals brings, so the crystal may be unstable against one.", "The values with spin–orbit coupling rest on a further run, with no atom moved. All the others leave it out. In our tests on six compounds, our DFT code and VASP differed by 0.01 eV per atom on average in the coupling's effect on the formation energy.", "The hull is built from a list of measured and predicted phases of these elements, in the same method. Most of those were relaxed by a learned potential and then loosely by DFT, which in a few left the potential's cell as it was.", "Without spin–orbit coupling, which lowers free atoms of Tl, Pb, Bi and Po, the cohesive energy is too high.", "A label such as Li1 counts that element's sites, in the structure's order.", "The formation energy is relative to bcc Na, bcc Li, hcp Tl and solid I₂.", "Our list of phases has no other structure of this formula, so none was compared.", "Without spin–orbit coupling, the gap in r²SCAN+rVV10 of a halide of Tl or Pb is typically about 10% too narrow.", "With spin–orbit coupling a gap in r²SCAN+rVV10 is usually too narrow, so it needn't be nearer the real one than the gap without."], "values": {"formation_energy_eV_per_atom": -1.268, "energy_above_hull_meV_per_atom": 26, "cohesive_energy_eV_per_atom": 2.78, "band_gap_eV": 3.1, "gap_is_direct": false, "least_direct_gap_eV": 3.82, "density_g_per_cm3": 4.56, "volume_Å3_per_atom": 31.33, "magnetic_order": "none", "formation_energy_with_spin_orbit_eV_per_atom": -1.242, "band_gap_with_spin_orbit_eV": 2.83, "least_direct_gap_with_spin_orbit_eV": 3.35, "dimensions_of_bonding": 3, "is_polar": false, "nearest_neighbours_Å": {"Li–I": 2.94, "Na–I": 3.2, "Tl–I": 3.35}, "neighbours": {"Na": "6 I at 3.20 to 3.28 Å [NaI₆ octahedron, angles 84 to 98°]", "Li1": "6 I (4 at 2.96 and 2 at 3.10 Å) [LiI₆ octahedron, angles 84 to 96°]", "Li2": "6 I at 2.94 to 3.15 Å [LiI₆ octahedron, angles 85 to 95°]", "Tl": "6 I (2 at 3.35 and 4 at 3.37 Å) [TlI₆ octahedron, angles 81 to 99°]", "I1": "3 Li (2 at 3.05 and 1 at 3.10 Å) and 3 Na (1 at 3.20 and 2 at 3.21 Å)", "I2": "3 Li (1 at 2.94 and 2 at 3.15 Å), 2 Na at 3.23 Å and 1 Tl at 3.35 Å", "I3": "3 Li (2 at 2.96 and 1 at 3.06 Å), 1 Na at 3.28 Å and 2 Tl at 3.37 Å"}, "lowest_mixture_of_other_formulas": [{"formula": "LiI", "space_group": "Fm-3m", "share_of_atoms": 0.5, "formation_energy_eV_per_atom": -1.365, "structure_is_from": "the Materials Project"}, {"formula": "NaI", "space_group": "Fm-3m", "share_of_atoms": 0.333, "formation_energy_eV_per_atom": -1.472, "structure_is_from": "the Materials Project"}, {"formula": "TlI", "space_group": "Cmcm", "share_of_atoms": 0.167, "formation_energy_eV_per_atom": -0.724, "structure_is_from": "the Materials Project"}], "energy_above_that_mixture_meV_per_atom": 26}, "structure": {"cell": {"a": 19.545, "b": 4.396, "c": 9.051, "beta": 104.81}, "sites": [["Na", "4i", 0.3333, 0, 0.1673], ["Li", "2a", 0, 0, 0], ["Li", "4i", 0.3326, 0, 0.6755], ["Tl", "2c", 0, 0, 0.5], ["I", "4i", 0.164, 0, 0.0896], ["I", "4i", 0.1772, 0, 0.5784], ["I", "4i", 0.4943, 0, 0.7789]], "relaxed_in": "r²SCAN+rVV10", "before_relaxation": {"source": "a calculated one from the Alexandria database", "space_group": "C2/m", "cell": {"a": 19.792, "b": 4.47, "c": 9.166, "beta": 104.88}, "sites": [["Na", "4i", 0.3329, 0, 0.1678], ["Li", "2a", 0, 0, 0], ["Li", "4i", 0.332, 0, 0.6775], ["Tl", "2c", 0, 0, 0.5], ["I", "4i", 0.1634, 0, 0.0902], ["I", "4i", 0.1779, 0, 0.5779], ["I", "4i", 0.4932, 0, 0.7793]]}}, "notes_on_the_results": {"notes": ["Through its 6 I, Na shares edges with 4 Na, 6 Li and 2 Tl, and corners with 6 Li. Through its 6 I, Li1 shares edges with 4 Na, 6 Li and 2 Tl, and corners with 2 Na and 4 Tl. Through its 6 I, Li2 shares edges with 4 Na, 6 Li and 2 Tl, and corners with 5 Na and 1 Tl. Through its 6 I, Tl shares edges with 4 Na, 6 Li and 2 Tl, and corners with 6 Li.", "No moments survive from a start with parallel spins.", "The band gap is indirect, from a point near k = (1, 0.14, −0.5) to the zone-boundary point k = (0.5, 0.5, 0). The least direct gap lies at the zone-boundary point k = (1, 0, −0.5). Here k is in the reciprocal axes of the conventional cell."], "on_the_method": {"known_error": "On compounds with a large volume per atom in our tests, it missed measured formation enthalpies by 0.06 eV per atom and volumes by 1.7% on average. Its competing phases and elements may have used any of our builds. Put on one zero, their energies agreed within 0.13 meV per atom in nine of ten, but about one magnetic run in fifty ended in another state."}}, "run_times": {"relaxation_and_ground_state": ["The learned potential PET-MAD, first guess at the structure, which DFT may not use (12 atoms): 11 s on 4 vCPUs (AMD EPYC).", "Our DFT code, r²SCAN+rVV10 single point, 2 runs (12 atoms): 7 s (25 k-points) and 14 s (24 k-points, spin-polarised) on 4 vCPUs (Intel Xeon).", "Our DFT code, r²SCAN+rVV10 relaxation, 2 runs (12 atoms): 14 s (24 k-points, 5 steps) and 16 s (108 k-points, 2 steps) on 16 vCPUs (Intel Xeon).", "Our DFT code, r²SCAN+rVV10 single point with band energies, 3 runs (12 atoms, 24 k-points): from 6 s (bands at 45 k-points) to 16 s (bands at 66 k-points) on 16 vCPUs, summing to 36 s.", "Our DFT code, r²SCAN+rVV10+SOC single point with band energies, 2 runs (12 atoms, 25 k-points): 19 s (bands at 12 k-points) and 25 s (with a search for the band edges over many further k-points) on 16 vCPUs (Intel Xeon).", "Together these used 31 vCPU-minutes."]}}